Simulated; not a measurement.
{"formula": "CoNi2", "space_group": "I4/mmm", "property": "magnetocrystalline anisotropy and orbital moments", "method": {"name": "r²SCAN with spin–orbit coupling, in the projected form, by second variation, summed by tetrahedra", "program": "dft", "known_error": "On 20 ferromagnetic metals in our tests, given their measured structures and orders, it had the measured easy direction for 16 and the anisotropy constant within a factor of two for 10, but another order can reverse its sign. r²SCAN has no unique form for spins that can tilt. On 60 random magnets with small cells, in the DFT code but with smearing, older PAW data and coarser k-meshes, the spin–orbit part in its multicollinear form, which we trust less, differed from the projected form's by a median of 21%, and had the other sign for 6. In the projected form, second variation came within 10% of self-consistent runs for 56 of the 58 of those that had both."}, "notes": ["The anisotropy field is 2K/M, the magnetic hardness is √(K/μ₀M²), and the bound on the energy product is for a coercivity as large as that field.", "The anisotropy is for 0 K, and includes the dipolar energy. We haven't tested the orbital moments against measurements.", "The remaining notes are on the crystal's structure and ground state.", "r²SCAN puts the magnetic metals Cr, Fe and Co too low in energy beside many of their compounds, so one that has been made can seem unstable, most of all where that element is among its competing phases.", "r²SCAN can give a metal moments that are too large, or that the real one lacks, and can choose the wrong order."], "values": {"anisotropy_constant_MJ_per_m3": 1.41, "anisotropy_energy_meV_per_magnetic_atom": 0.093, "easy_axis": "c", "direction_is_clear_of_the_k_point_error": true, "anisotropy_field_T": 3.0, "magnetic_hardness_parameter": 1.13, "bound_on_the_energy_product_kJ_per_m3": 276, "spin_magnetisation_T": 1.18, "orbital_moments_μB": {"spins along c": {"Co": 0.091, "Ni": 0.049}, "spins along a": {"Co": 0.073, "Ni": 0.043}}}, "structure": {"cell": {"a": 2.448, "c": 10.573}, "sites": [["Co", "2a", 0, 0, 0], ["Ni", "4e", 0, 0, 0.3338]], "relaxed_in": "r²SCAN", "starting_structure": "a calculated one from the Alexandria database"}, "ground_state": {"method": "r²SCAN", "program": "dft", "energy_above_hull_meV_per_atom": 6, "magnetic_order": "ferromagnetic"}, "notes_on_the_results": {"notes": ["Spin–orbit coupling is added to the collinear state by second variation. In r²SCAN the spin moments within atomic spheres are Co 1.98, Ni 0.74 μB. The magnetic atoms are taken to be those of Co and Ni.", "The easy axis is c. Spins at right angles to it, along a, cost 0.093 meV per magnetic atom more, so K = 1.41 MJ/m³, to within about 0.04 from the k-points and how they are summed.", "In meV per magnetic atom, the energy along a less that along c is made of +0.098 from spin–orbit coupling in second variation with smearing, +0.002 from removing the smearing and −0.007 from the dipolar fields between the atoms (without a sample's shape). Half the change in each element's spin–orbit energy is Co +0.102, Ni −0.007. That splits what two elements cause together equally between them, and would add up to the first part if second order were exact.", "Orbital moments are means over a site's atoms, projected on orthogonalised (Löwdin) atomic orbitals, in second variation, and positive where parallel to the atom's spin.", "The dipolar part is summed over the spin density of the run without spin–orbit coupling. It leaves out each atom's field on itself, taking an atom to be all the points that lie nearest to it.", "In its projected form, r²SCAN sees the spin density only along the direction that is being tested, so a tilt of the spins away from that direction has no exchange field.", "The finest k-mesh has 9,000 points. The directions' energies are summed on it by tetrahedra, which have no smearing but converge more slowly with the k-mesh. The density, the spin and orbital moments and the elements' shares have a Gaussian smearing of 0.1 eV. The PAW data and the cutoff, of 561 eV, are the defaults of the DFT code."]}, "run_times": {"this_property": ["r²SCAN single point (3 atoms, 1,125 k-points, spin-polarised): 7 s on 4 vCPUs (Intel Xeon).", "NumPy and SciPy, dipolar sum over the spin density: 1 s on 4 vCPUs (Intel Xeon).", "r²SCAN single point with force-theorem magnetic anisotropy, continued from the converged state (3 atoms, 1,125 k-points, 9,000-point k-mesh for the non-self-consistent bands, spin-polarised): 45 s on 4 vCPUs (Intel Xeon).", "Together these used 3.5 vCPU-minutes."]}}